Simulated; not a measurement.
{"material": "amorphous In₇₃Si₁₄W₁₃ oxide", "nominal_atomic_percent": {"In": 26.4, "O": 63.83, "Si": 5.06, "W": 4.7}, "how_its_cells_were_made": "The learned potential PET-MAD-S 1.6 cooled 6 melts of about 99 atoms (starting temperature 2800 to 3500 K) at 62 to 76 K/ps, with its pressure corrected to DFT's, to 45% of their starting temperature, and then to 300 K in a few ps. VASP, in r²SCAN+rVV10 without spin, then relaxed each glass's atoms and volume at 0 K. Springs kept the hot anions from pairing. So fast a quench leaves more disorder than a real glass has, and the composition may really crystallise or unmix.", "cell": "Number 2 of 6. One cell's values scatter about the glass's.", "atoms_in_the_cell": {"In": 26, "O": 61, "Si": 5, "W": 4}, "structure": {"method": "A learned potential's quench, last relaxed in r²SCAN+rVV10 by our DFT code.", "cubic_cell_side_angstrom": 10.787, "positions_angstrom": {"In": [[10.56, 4.34, 10.36], [5.14, 10.56, 10.02], [2.49, 3.73, 1.8], [5.48, 2.05, 1.93], [0.23, 1.71, 2.61], [4.38, 2.31, 8.03], [1.36, 3.45, 7.24], [5.43, 5.3, 2.54], [8.01, 0.65, 0.77], [7.11, 0.39, 7.03], [2.27, 10.67, 7.7], [6.86, 3.54, 5.05], [3.54, 2.54, 4.89], [5.62, 5.25, 7.38], [9.73, 1.63, 8.29], [0.16, 8.01, 6.57], [3.36, 8.23, 2.22], [8.03, 0.1, 4.05], [6.17, 9.05, 2.11], [2.64, 0.26, 0.9], [0.3, 8.9, 3.17], [8.61, 3.76, 2.08], [3.63, 7.66, 7.44], [6.51, 7.74, 5.11], [9.01, 6.08, 4.21], [7.21, 3.32, 9.91]], "O": [[10.23, 7.77, 4.65], [0.44, 3.65, 1.45], [7.78, 9.33, 8.31], [5.17, 3.3, 3.59], [6.59, 3.93, 1.37], [4.02, 6.02, 8.71], [2.42, 7.57, 0.26], [0.27, 3.03, 8.88], [8.94, 2.95, 0.19], [7.58, 8.83, 3.64], [7.55, 4.53, 6.87], [6.89, 9.55, 0.11], [9.6, 8.55, 1.78], [5.39, 4.01, 9.22], [5.34, 0.55, 8.09], [6.26, 1.54, 10.76], [5.01, 6.81, 6.21], [1.89, 7.31, 3.38], [1.97, 2.4, 3.41], [3.54, 9.52, 6.43], [4.39, 9.86, 1.13], [3.59, 2.07, 1.14], [4.62, 8.83, 3.99], [6.09, 9.73, 5.83], [1.3, 5.65, 9.38], [1.81, 8.27, 8.36], [10.69, 1.72, 6.34], [10.49, 0.11, 4.05], [3.24, 5.14, 3.29], [0.18, 8.96, 10.34], [5.24, 8.5, 9.11], [7.21, 1.53, 5.26], [8.99, 10.47, 6.11], [6.71, 5.81, 4.16], [7.77, 2.02, 8.26], [9.2, 0.19, 10.02], [8.77, 4.9, 9.21], [2.95, 3.59, 8.89], [6.64, 0.35, 2.43], [4.28, 0.63, 4.63], [1.94, 6.84, 6.05], [2.41, 4.28, 5.65], [10.5, 6.51, 0.23], [3.12, 0.17, 9.61], [7.05, 6.65, 8.41], [8.71, 3.98, 4.1], [8.85, 5.97, 2.09], [8.35, 6.87, 6.13], [8.02, 7.33, 10.76], [10.01, 7.16, 8.2], [0.37, 5.21, 4.09], [0.81, 9.96, 6.23], [1.95, 9.79, 2.4], [0.56, 0.62, 0.69], [8.95, 1.54, 2.48], [5.07, 3.44, 6.36], [5.15, 7.21, 1.82], [2.69, 1.78, 6.84], [10.3, 4.84, 6.81], [3.68, 4.85, 0.46], [0.49, 0.21, 8.76]], "Si": [[4.57, 9.96, 5.19], [10.74, 10.55, 10.22], [9.23, 7.17, 1.05], [3.86, 4.71, 9.66], [10.47, 0.24, 5.71]], "W": [[1.13, 7.38, 9.88], [1.95, 5.79, 4.5], [7.02, 8.2, 9.38], [8.93, 5.68, 7.53]]}}, "density": {"method": "The volume that VASP's r²SCAN+rVV10 gave after the learned potential's quench.", "known_error": "It was 4% from the measured density (root mean square) in 45 oxide glasses and dense films.", "g_per_cm3": 6.4}, "thermal_conductivity": {"method": "Calculated by the harmonic theory of Allen and Feldman, in r²SCAN+rVV10 without spin, by our plane-wave PAW DFT code. That relaxed the cell's atoms again at its volume, to 0.003 eV/Å, and found its force constants by perturbation theory, at 500 eV and Γ. They were interpolated to 4×4×4 wavevectors, with the long-ranged forces of the Born charges. A mode's diffusivity sums its couplings to the others by the heat flux, and we gave that sum's delta function a Gaussian's standard deviation of 1.1 meV, which is four spacings of the lower half of the modes. The modes have Bose–Einstein statistics, and the structure is frozen at every temperature. Anharmonicity, the long free paths of sound waves, any electrons' heat and a film's interfaces are left out.", "known_error": "It usually reads low, and it failed its check on films. For about 55 bulk oxide glasses at room temperature, it gave a median 0.8 of the measured value, and 0.65 to 1.1 for eight in ten. About a quarter of those were measured as diffusivities, which we multiplied by our own heat capacities. For 19 oxide and nitride films the median was 0.8 too, but that range was 0.5 to 1.6, and it predicted the changes between one laboratory's films no better than assuming none. In–Zn and In–Ga–Zn oxides read 0.45 to 0.75, and no oxide of Hf or Zr could be checked. Other temperatures are nearly unchecked, and the cold values can be much lower still, as Si₃N₄'s was at 100 K.", "at_300_k_w_per_m_k": 0.664, "along_x_y_and_z_at_300_k_w_per_m_k": [0.663, 0.652, 0.677], "by_temperature_w_per_m_k": {"100 K": 0.386, "150 K": 0.497, "200 K": 0.574, "250 K": 0.627, "300 K": 0.664, "400 K": 0.71, "500 K": 0.736, "600 K": 0.752}}, "dielectric_response": {"method": "Perturbation theory in r²SCAN+rVV10 by our DFT code, on a shifted 2×2×2 mesh, with the ions' part from the harmonic modes at Γ. One soft mode can dominate that part in a cell.", "known_error": "These weren't themselves checked against measurements. In 356 oxide cells both constants were a median 2% above those of a method in VASP, whose static constant erred by about 25% against measured oxides. That one was 1.6 to 1.8 times too high for five of nine films with much La or Zr, and only 0.4 to 0.6 of the four highest measured constants, those of Nb₂O₅, SrTa₂O₆, LaLuO₃ and a bismuth borate.", "electronic_dielectric_constant": 4.07, "static_dielectric_constant": 17.0, "mean_born_charges_e": {"In": 3.35, "O": -2.08, "Si": 3.42, "W": 5.74}}, "run_times": ["r²SCAN+rVV10 relaxation, perturbation theory with a field and Allen–Feldman sums in our DFT code (96 atoms): 597 s on 16 vCPUs (AMD EPYC)."]}